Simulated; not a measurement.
{"formula": "Ba2MgIn3Al4", "space_group": "P-4m2", "property": "optical response and colour of a metal", "method": {"name": "r²SCAN", "program": "dft", "known_error": "In our tests on 21 metals, its reflectance near 633 nm missed the measured one by 4 percentage points in the median, but by 19 to 28 in copper, TiN and AuAl₂, and in an earlier test by 38 in VN."}, "notes": ["The spectrum is that of independent particles, without local fields or spin–orbit coupling. The free electrons' damping isn't calculated, but taken as 0.1 eV. The transitions between bands are smeared by 0.1 eV, and their lifetimes, which would smooth peaks and dips, are left out.", "A reflectance is a flat surface's at normal incidence, and the colour is that of its mirror reflection in daylight. They and ε are means over polarisations. The film is free-standing and has that mean ε, and the sunlight is AM1.5G. The sphere is far smaller than the wavelength, and a value for a range is a mean over photon energy.", "The lowest plasmon is taken as the first energy at which ε₁ rises through zero with an ε₂ under 2, or under 5 if that zero is sharp. The strongest peak of energy loss can lie far higher. Over 8 eV ε₁ often grazes zero, so the plasmon can be many eV wide, and another zero could have counted. Its energy hasn't been tested against measurement."], "structure": {"cell": {"a": 4.732, "c": 11.861}, "sites": [["Ba", "2g", 0, 0.5, 0.2553], ["Mg", "1a", 0, 0, 0], ["In", "1b", 0.5, 0.5, 0], ["In", "2g", 0, 0.5, 0.6315], ["Al", "1c", 0.5, 0.5, 0.5], ["Al", "1d", 0, 0, 0.5], ["Al", "2g", 0, 0.5, 0.8643]], "relaxed_in": "r²SCAN", "starting_structure": "a calculated one from the Alexandria database"}, "values": {"unscreened_plasma_energy_of_free_electrons_eV": 3.38, "least_unscreened_plasma_energy_over_polarisations_eV": 1.53, "polarisation_of_plasmon_and_onset": "across c", "lowest_plasmon_eV": 11.15, "interband_onset_eV": null, "reflectance_percent": {"450 nm": 62, "550 nm": 59, "633 nm": 61, "650 nm": 60}, "permittivity_at_633_nm": {"ε1": 0.24, "ε2": 32}, "interband_ε2": {"0.5 eV": 50, "0.75 eV": 30, "1 eV": 25, "1.25 eV": 20, "1.5 eV": 21, "2 eV": 30, "3 eV": 17, "5 eV": 4.1}, "colour_CIELAB": {"L*": 82, "a*": 2, "b*": -2, "C*": 2}, "sunlight_absorbed_by_an_opaque_piece_percent": 41, "daylight_through_a_10_nm_film_percent": 16, "width_of_hyperbolic_range_eV": 0.06, "absorption_of_a_small_sphere_in_water_um2_per_um3": {"400 to 700 nm": 11, "700 to 1350 nm": 4.9}, "mean_interband_ε2_from_800_to_2500_nm": 27}, "ground_state": {"method": "r²SCAN", "program": "dft", "energy_above_hull_meV_per_atom": 46, "magnetic_order": "none"}, "notes_on_the_results": {"notes": ["The free electrons' plasma energy is 3.38 eV (4.0 across c and 1.5 along c). The plasmon is given for light polarised across c, where the crystal conducts best. That polarisation's ε₁ first rises through zero at 1.17 eV, but with an ε₂ of 16 that is too damped to count as a plasmon. The lowest zero that is sharp, or has little loss, is the plasmon at 11.15 eV.", "Up to 8 eV, the mean ε₂ of the transitions between bands has a local peak of 34 at 1.9 eV. For light polarised across c, the ε₂ of the transitions between bands is already over 1 at 0.3 eV, the lowest energy that is looked at, so no onset is given. A clear window, in which it stays under 1 just above the plasmon, is looked for only where the plasmon lies under 5 eV.", "At 633 nm, by axis, ε is −1.5 + 35i across c and 3.7 + 26i along c. Depending on the polarisation, it reflects 63% across c and 56% along c, a contrast of 7 points.", "Between 0.5 and 5 eV, a small sphere of it in water absorbs with its most prominent peak at 1.19 eV, where its cross-section for each volume is 6.1 μm² per μm³ and ε is 1.2 + 16i for the polarisation that absorbs most. By 5 eV that cross-section has risen further, to 111. The sphere's plasmon needs ε₁ near −3.5 and a small ε₂.", "From 0.3 eV, the lowest energy that is looked at, to 0.36 eV the crystal is hyperbolic: ε₁ is negative for one polarisation and positive for another, and in both larger in size than ε₂. The loss matters least at 0.31 eV, where ε is −130 + 116i across c and 48 + 43i along c. Its upper end is set by the positive ε₁, and just beyond it ε is 51 + 53i along c."]}, "run_times": {"this_property": ["r²SCAN single point with independent-particle optics (10 atoms, 256 k-points, 128-point k-mesh for the optics, 124 bands, k·p interpolation between the k-points): 1.9 min on 4 vCPUs (AMD EPYC)."]}}